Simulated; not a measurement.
{"formula": "CaLaPuO6", "space_group": "P-31c", "property": "magnetic ground state among collinear orders", "method": {"name": "r²SCAN", "program": "dft", "known_error": "On compounds of Ce, Yb and the actinides in our tests, it told rightly whether a magnet has a net moment or is an antiferromagnet in 29 of 41, and gave moments to 30 of 43 that have no magnetic order."}, "notes": ["The moments are spins alone, and a site's is that within a sphere whose radius is about 0.4 of its atom's shortest bond.", "The values with spin–orbit coupling rest on a further run, with no atom moved and the spins started along c. All the others leave it out. A small change in an actinide's spin doesn't show that the coupling matters little.", "A partly filled 5f shell has several states in r²SCAN, and a calculation can end in one that is up to 0.1 eV per atom above the lowest, with another gap and another ranking of the magnetic orders.", "The moments on plutonium are the spins alone, without the orbital moment, which opposes the spin and is usually as large or larger. The real moments on plutonium, and their order, may be quite different, or they may vanish.", "r²SCAN puts the filled 5f levels of plutonium too high and the empty ones too low, so the real gap may be much wider than r²SCAN's, as it was by 1.5 to 2 eV in our tests of three dioxides.", "With spin–orbit coupling a gap in r²SCAN is usually too narrow, so it needn't be nearer the real one than the gap without."], "caution": "Some of these results are doubtful; see the notes after them.", "values": {"magnetic_order": "antiferromagnetic", "kind_of_order_is_decided_in_this_method": false, "net_moment_μB_per_formula_unit": 0.0, "site_moments_μB": {"Pu": [1.17, -1.17], "O": [0.06, -0.06]}, "with_spin_orbit": {"sizes_of_spin_moments_μB": {"Pu": 1.07}}, "without_it_on_the_same_k_points": {"sizes_of_spin_moments_μB": {"Pu": 1.17}}, "list_of_orders": [{"order": "the ground state's order (spins opposed in none of the Pu–Pu pairs at 5.75 Å and all at 5.92 Å)", "energy_meV_per_magnetic_atom": -0.3}, {"order": "spins opposed in 2/3 of the Pu–Pu pairs at 5.75 Å and 1/3 at 5.92 Å", "energy_meV_per_magnetic_atom": -0.2}, {"order": "spins opposed in none of the Pu–Pu pairs at 5.75 Å and half at 5.92 Å", "energy_meV_per_magnetic_atom": -0.2}, {"order": "parallel spins", "energy_meV_per_magnetic_atom": 0}]}, "structure": {"cell": {"a": 5.747, "c": 9.81}, "sites": [["Ca", "2c", "1/3", "2/3", 0.25], ["La", "2b", 0, 0, 0], ["Pu", "2d", "2/3", "1/3", 0.25], ["O", "12i", 0.0424, 0.3765, 0.6377]], "relaxed_in": "r²SCAN", "starting_structure": "a calculated one from the Alexandria database"}, "ground_state": {"method": "r²SCAN", "program": "dft", "energy_above_hull_meV_per_atom": 45}, "notes_on_the_results": {"notes": ["By their coarse meshes of k-points, the list's energies can be several meV off.", "The lowest orders that were compared lie within 1 meV per magnetic atom of each other, so in this method the crystal would order only below about 10 K, if at all, unless other pairs of spins couple more strongly.", "The magnetic order is undecided, since the lowest states are too close to rank with confidence. One of them has a net moment of 1.0 μB per formula unit, and the values are for another. Spins are parallel out to 5.75 Å, and opposed in all of the Pu–Pu pairs at 5.92 Å and in all at 8.25 Å. The spins form alternating (001) layers, 4.9 Å apart.", "This is the lowest state found from seven collinear starts. The list's distances and energies, per Pu, are from rougher runs with fewer k-points, on the structure relaxed from parallel spins. With the full k-points, and relaxed only where that promised a gain, this state lies 0.3 meV per Pu below parallel spins. Relaxing this order promised next to no gain, so its structure is the one to which the parallel start relaxed. The gap depends on the order: in r²SCAN and on the same k-points, another state, with a net moment of 1.0 μB per formula unit, has a gap that is 0.05 eV narrower. The list leaves out further states, from 0.0 up."]}}